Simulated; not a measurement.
{"formula": "TiCu2", "space_group": "Cmcm", "property": "plasma frequency and Fermi velocity", "method": {"name": "r²SCAN", "program": "The DFT code and BoltzTraP2 26.3.1", "known_error": "In our tests on 28 metals, its plasma frequencies missed the measured ones by 13% in the median and were mostly too high, most of all in the magnets Fe and FeSn, at 1.7 and 2.6 times the measured."}, "notes": ["BoltzTraP2 interpolated the bands from 234 irreducible k-points. The sums over the Fermi surface are at 300 K, without spin–orbit coupling. The plasma frequency is Drude's, unscreened. All electrons are taken to have one mean free path λ, which isn't calculated. Correlations that make electrons heavier are left out.", "These are the figures of the magnetic order that is given, and can change much with that order.", "The remaining notes are on the crystal's structure and ground state.", "r²SCAN can give a metal moments that are too large, or that the real one lacks, and can choose the wrong order."], "structure": {"cell": {"a": 7.946, "b": 4.527, "c": 4.371}, "sites": [["Ti", "4c", 0, 0.2054, 0.25], ["Cu", "8g", 0.1729, 0.6875, 0.25]], "relaxed_in": "r²SCAN", "starting_structure": "a calculated one from the Materials Project"}, "values": {"plasma_frequency_eV": 3.05, "rms_fermi_velocity_1e5_m_per_s": 4.0, "resistivity_times_mean_free_path_1e-16_ohm_m2": 21.8, "lowest_plasma_frequency_eV": 2.01, "highest_plasma_frequency_eV": 4.03, "resistivity_times_mean_free_path_along_best_axis_1e-16_ohm_m2": 12.7, "resistivity_times_mean_free_path_along_worst_axis_1e-16_ohm_m2": 49.1}, "ground_state": {"method": "r²SCAN", "program": "dft", "energy_above_hull_meV_per_atom": 0, "magnetic_order": "antiferromagnetic"}, "notes_on_the_results": {"notes": ["The plasma frequency is 4.03 eV along c, 2.74 along b and 2.01 along a, with a root mean square of 3.05.", "The resistivity times λ is 12.7 × 10⁻¹⁶ Ω m² along c, 25.6 along b and 49.1 along a, with a harmonic mean of 21.8."]}, "run_times": {"this_property": ["r²SCAN single point with band energies, 3 runs (12 atoms, 576 k-points, spin-polarised): from 39 s (bands at 234 k-points) to 62 s (bands at 320 k-points) on 16 vCPUs (AMD EPYC), summing to 2.6 min.", "BoltzTraP2, band interpolation and Boltzmann transport, 2 runs (12 atoms, 14 bands): 4 s (90 irreducible k-points) and 5 s (234 irreducible k-points) on 4 vCPUs (AMD EPYC).", "Together these used 42 vCPU-minutes."]}}